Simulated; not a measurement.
{"formula": "Nb5In", "space_group": "P4/mmm", "property": "plasma frequency and Fermi velocity", "method": {"name": "r²SCAN", "program": "The DFT code and BoltzTraP2 26.3.1", "known_error": "In our tests on 28 metals, its plasma frequencies missed the measured ones by 13% in the median and were mostly too high, most of all in the magnets Fe and FeSn, at 1.7 and 2.6 times the measured."}, "notes": ["BoltzTraP2 interpolated the bands from 192 irreducible k-points. The sums over the Fermi surface are at 300 K, without spin–orbit coupling. The plasma frequency is Drude's, unscreened. All electrons are taken to have one mean free path λ, which isn't calculated. Correlations that make electrons heavier are left out."], "values": {"plasma_frequency_eV": 4.48, "rms_fermi_velocity_1e5_m_per_s": 4.36, "resistivity_times_mean_free_path_1e-16_ohm_m2": 11.4, "lowest_plasma_frequency_eV": 3.47, "highest_plasma_frequency_eV": 4.91, "resistivity_times_mean_free_path_along_best_axis_1e-16_ohm_m2": 9.73, "resistivity_times_mean_free_path_along_worst_axis_1e-16_ohm_m2": 17.3}, "structure": {"cell": {"a": 3.416, "c": 9.558}, "sites": [["Nb", "1a", 0, 0, 0], ["Nb", "2g", 0, 0, 0.3218], ["Nb", "2h", 0.5, 0.5, 0.1696], ["In", "1d", 0.5, 0.5, 0.5]], "relaxed_in": "r²SCAN", "starting_structure": "a calculated one from the Alexandria database"}, "ground_state": {"method": "r²SCAN", "program": "dft", "energy_above_hull_meV_per_atom": 15, "magnetic_order": "none"}, "notes_on_the_results": {"notes": ["The plasma frequency is 4.91 eV in the ab plane and 3.47 along c, with a root mean square of 4.48. On their own k-mesh, these sums have 0.75 states per eV and atom at the Fermi level.", "The resistivity times λ is 9.73 × 10⁻¹⁶ Ω m² in the ab plane and 17.3 along c, with a harmonic mean of 11.4."]}, "run_times": {"this_property": ["r²SCAN single point with band energies, 2 runs (6 atoms, 384 k-points): 10 s (bands at 84 k-points) and 13 s (bands at 192 k-points) on 4 vCPUs (AMD EPYC).", "r²SCAN single point with band energies (6 atoms, 384 k-points, bands at 320 k-points): 8 s on 16 vCPUs (AMD EPYC).", "BoltzTraP2, band interpolation and Boltzmann transport, 2 runs (6 atoms, 7 bands): 4 s (84 irreducible k-points) and 5 s (192 irreducible k-points) on 4 vCPUs (AMD EPYC).", "Together these used 4.3 vCPU-minutes."]}}